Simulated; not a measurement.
{"formula": "La6Mg2CoRu", "space_group": "Fm-3m", "property": "optical response and colour of a metal", "method": {"name": "r²SCAN", "program": "dft", "known_error": "In our tests on 21 metals, its reflectance near 633 nm missed the measured one by 4 percentage points in the median, but by 19 to 28 in copper, TiN and AuAl₂, and in an earlier test by 38 in VN."}, "notes": ["The spectrum is that of independent particles, without local fields or spin–orbit coupling. The free electrons' damping isn't calculated, but taken as 0.1 eV. The transitions between bands are smeared by 0.1 eV, and their lifetimes, which would smooth peaks and dips, are left out.", "A reflectance is a flat surface's at normal incidence, and the colour is that of its mirror reflection in daylight. They and ε are means over polarisations. The film is free-standing and has that mean ε, and the sunlight is AM1.5G. The sphere is far smaller than the wavelength, and a value for a range is a mean over photon energy. The dip is the lowest clear local minimum from 390 to 750 nm, and its place is only rough.", "r²SCAN misplaces the f levels of La, so the transitions from or to them are unreliable.", "The lowest plasmon is taken as the first energy at which ε₁ rises through zero with an ε₂ under 2, or under 5 if that zero is sharp. The strongest peak of energy loss can lie far higher. Over 8 eV ε₁ often grazes zero, so the plasmon can be many eV wide, and another zero could have counted. Its energy hasn't been tested against measurement.", "The remaining notes are on the crystal's structure and ground state.", "r²SCAN puts the magnetic metals Cr, Fe and Co too low in energy beside many of their compounds, so one that has been made can seem unstable, most of all where that element is among its competing phases."], "structure": {"cell": {"a": 10.907}, "sites": [["La", "24e", 0.247, 0, 0], ["Mg", "8c", 0.25, 0.25, 0.25], ["Co", "4a", 0, 0, 0], ["Ru", "4b", 0.5, 0.5, 0.5]], "relaxed_in": "r²SCAN", "starting_structure": "a calculated one from the Alexandria database"}, "values": {"unscreened_plasma_energy_of_free_electrons_eV": 3.66, "lowest_plasmon_eV": 10.12, "interband_onset_eV": null, "reflectance_percent": {"450 nm": 43, "550 nm": 56, "633 nm": 58, "650 nm": 58}, "permittivity_at_633_nm": {"ε1": -5.7, "ε2": 14}, "dip_in_reflectance": {"wavelength_nm": 460, "reflectance_percent": 42}, "interband_ε2": {"0.5 eV": 76, "0.75 eV": 50, "1 eV": 40, "1.25 eV": 23, "1.5 eV": 18, "2 eV": 14, "3 eV": 12, "5 eV": 5.3}, "plasmonic_quality_−ε1/ε2_at_633_nm": 0.4, "colour_CIELAB": {"L*": 79, "a*": -2, "b*": 12, "C*": 12}, "sunlight_absorbed_by_an_opaque_piece_percent": 38, "daylight_through_a_10_nm_film_percent": 34, "absorption_of_a_small_sphere_in_water_um2_per_um3": {"400 to 700 nm": 22, "700 to 1350 nm": 5.8}, "mean_interband_ε2_from_800_to_2500_nm": 38}, "ground_state": {"method": "r²SCAN", "program": "dft", "energy_above_hull_meV_per_atom": 64, "magnetic_order": "none"}, "notes_on_the_results": {"notes": ["The mean ε₁ first rises through zero at 2.76 eV, but with an ε₂ of 10 that is too damped to count as a plasmon. The lowest zero that is sharp, or has little loss, is the plasmon at 10.12 eV.", "Up to 8 eV, the mean ε₂ of the transitions between bands has a local peak of 12 at 3.6 eV. It is already over 1 at 0.3 eV, the lowest energy that is looked at, so no onset is given. A clear window, in which it stays under 1 just above the plasmon, is looked for only where the plasmon lies under 5 eV.", "The absorption of a small sphere of it in water has no strong, clear peak between 0.5 and 5 eV, but rises to 97 μm² per μm³ by 5 eV. The sphere's plasmon needs ε₁ near −3.5 and a small ε₂.", "The remaining notes are on the crystal's structure and ground state.", "The crystal's relaxation began in space group I4/mmm with 10 atoms in the primitive cell, and ended within 0.03 Å of the higher symmetry of space group Fm-3m."]}, "run_times": {"this_property": ["r²SCAN single point with independent-particle optics (10 atoms, 192 k-points, 48-point k-mesh for the optics, 230 bands, k·p interpolation between the k-points): 2.9 min on 4 vCPUs (AMD EPYC)."]}}